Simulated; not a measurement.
{"material": "amorphous Sb₅₂Sn₁₂Te₃₆", "family": "selector and phase-change alloys", "design": {"base": "Sb", "second": "Sn", "second_percent": 12, "third": "Te", "third_percent": 36, "fourth": null, "fourth_percent": 0}, "nominal_atomic_percent": {"Sb": 52.0, "Sn": 12.0, "Te": 36.0}, "method": "One cell of this glass, which learned potentials quenched from the melt and DFT then relaxed. One cell's values scatter about the glass's. The melts were cooled under a load, which was chosen to bring six trial glasses near their measured densities. So fast a quench leaves more disorder than a real glass has, and the composition may really crystallise or unmix. VASP then calculated the cells in r²SCAN+rVV10 at one k-point, without spin. A learned potential proposes how the ions follow a strain or a field, and directions in which it slides are pinned. That can leave one cell's modulus a fifth too high. The moduli are Voigt's averages, an upper bound. Neighbours are counted within 0.4 Å of the sum of their covalent radii but not across four-membered rings, and their means are over the atoms. The mean bond length averages each kind of bond's median. The formation energy is from the elements' crystals and molecules, with no correction. The electrons' responses are plain r²SCAN's. The spectrum is of independent electrons on a finer mesh, with the empty bands raised by HSE06's shift. Tauc's line is fitted where α is 100,000 to 400,000 per cm. The index is at 1550 nm, from that spectrum alone. The index leaves out the defects' absorption, below the Tauc gap or under 0.25 eV in r²SCAN. A nearly gapless cell's index can be a fifth from the others'.", "check_against_measurements": {"summary": "Against measurements on chalcogenide films and glasses, this method's mean error, and its root-mean-square error in a change, were: density 3% low and 4% (32 cases, and 1 with no value); Young's modulus 14% low and 20% (32 cases); index 7% high and 11% (18 cases); dielectric constant κ 4% high and 24% (8 cases, and 2 with no value); Tauc gap 22% low and 29% (27 cases). Over amorphous materials of all sorts, they were 1% high and 2% for 50 bond lengths, and 1% high and 13% for 53 coordination numbers. Between like materials the Tauc gap did no better than predicting no change. There were too few cases to judge dielectric constant κ. No formation energy or thermal conductivity was compared.", "properties": {"density": {"bar": "met", "least_change_taken_as_resolved": "10%"}, "Young's modulus": {"bar": "missed, with an error in a change of 20%, against a bar of 13% and 44% for predicting no change", "least_change_taken_as_resolved": "22%"}, "refractive index": {"bar": "missed, with an error in a change of 11%, against a bar of 3.5% and 22% for predicting no change", "least_change_taken_as_resolved": "13%"}, "mean bond length": {"bar": "missed, with an error in a change of 2.7% among films, against a bar of 2% and 22% for predicting no change", "least_change_taken_as_resolved": "4%"}, "mean coordination number": {"bar": "missed, with an error in a change of 13% (15% among films), against a bar of 10% and 69% for predicting no change", "least_change_taken_as_resolved": "17%"}}, "failed": {"Tauc gap, between like materials": "an error in a change of 29%, against a bar of 9% and 24% for predicting no change"}}, "atoms_in_the_cell": {"Sb": 52, "Sn": 12, "Te": 36}, "density_g_per_cm3": 6.123, "youngs_modulus_gpa": 28.739, "mean_coordination": 3.0, "mean_bond_length_angstrom": 2.953, "formation_energy_ev_per_atom": 0.022, "refractive_index": 6.102, "bulk_modulus_gpa": 23.182, "shear_modulus_gpa": 11.11, "hse06_gap_between_levels_at_gamma_ev": 0.306, "failures": ["It gave no response to a field. Its gap in r²SCAN is under 0.25 eV, which is too narrow for a finite field."], "structure_from_the_learned_potential": {"cubic_cell_side_angstrom": 14.755, "positions_angstrom": {"Sb": [[2.467, 1.651, 14.134], [7.129, 13.994, 12.807], [12.845, 4.036, 14.279], [2.434, 3.188, 4.843], [14.64, 9.948, 6.917], [5.426, 7.128, 3.808], [10.882, 7.648, 8.313], [11.398, 7.445, 5.444], [3.692, 7.855, 6.795], [3.594, 2.398, 11.499], [8.674, 8.108, 4.707], [6.43, 8.915, 1.735], [3.114, 14.005, 3.314], [9.176, 10.512, 11.205], [11.693, 2.448, 1.693], [12.718, 0.115, 0.404], [4.475, 10.378, 5.416], [8.214, 5.798, 6.548], [4.77, 4.771, 0.529], [13.641, 12.784, 4.141], [3.03, 9.254, 13.511], [8.728, 7.139, 1.947], [0.623, 3.954, 10.83], [9.98, 0.536, 3.986], [9.42, 11.119, 3.449], [6.887, 12.197, 2.339], [0.423, 13.895, 1.912], [3.682, 11.936, 7.742], [6.377, 9.833, 10.648], [3.974, 1.996, 2.702], [11.289, 13.212, 2.469], [13.293, 10.296, 2.656], [11.238, 9.248, 14.63], [11.078, 14.187, 12.699], [8.805, 13.028, 5.549], [6.057, 5.696, 10.554], [7.674, 2.333, 9.701], [11.989, 10.262, 5.631], [8.602, 10.414, 14.127], [6.956, 4.925, 2.571], [5.837, 13.317, 4.785], [2.022, 13.627, 13.616], [0.287, 11.299, 0.53], [5.127, 3.36, 8.611], [2.216, 5.242, 12.945], [11.102, 3.725, 11.705], [10.317, 10.466, 8.085], [9.224, 13.156, 14.672], [3.469, 6.908, 10.927], [4.122, 12.916, 0.759], [9.072, 2.986, 0.594], [11.029, 3.017, 7.385]], "Sn": [[12.625, 10.316, 10.633], [0.524, 4.938, 1.107], [5.136, 7.472, 14.407], [7.648, 10.318, 6.785], [3.328, 12.7, 11.1], [7.754, 0.238, 1.914], [12.838, 4.036, 4.323], [14.496, 1.158, 7.909], [10.943, 13.891, 7.914], [0.851, 8.495, 3.131], [14.129, 13.494, 10.994], [5.034, 0.628, 7.325]], "Te": [[5.534, 11.475, 12.991], [13.841, 12.904, 8.113], [0.369, 2.522, 3.033], [3.018, 6.051, 2.636], [8.388, 1.1, 7.299], [9.331, 4.724, 9.533], [13.327, 6.432, 2.598], [13.626, 8.103, 8.939], [12.303, 0.938, 5.657], [9.8, 4.133, 4.76], [5.594, 0.774, 0.042], [1.623, 0.341, 10.09], [0.764, 10.902, 11.305], [14.47, 1.84, 13.208], [2.133, 5.555, 8.867], [9.13, 13.303, 10.493], [7.237, 7.52, 12.529], [6.603, 7.959, 8.213], [10.038, 5.408, 14.019], [6.036, 3.689, 12.622], [5.234, 0.23, 10.506], [1.853, 11.247, 4.676], [6.351, 12.18, 8.778], [0.868, 7.446, 5.805], [12.006, 1.408, 9.777], [2.675, 9.53, 8.894], [0.71, 7.552, 13.71], [2.23, 0.653, 6.123], [9.086, 1.629, 12.806], [11.103, 8.073, 12.018], [12.535, 11.549, 13.666], [13.564, 4.452, 7.139], [13.2, 5.694, 11.334], [6.219, 1.471, 4.37], [3.036, 10.219, 1.474], [5.694, 4.57, 6.129]]}}, "structure_relaxed_by_dft": {"cubic_cell_side_angstrom": 14.962, "positions_angstrom": {"Sb": [[2.522, 1.636, 14.223], [7.186, 14.237, 13.056], [13.289, 3.905, 14.336], [2.352, 3.304, 5.013], [0.181, 9.983, 7.128], [5.619, 7.225, 3.766], [10.927, 7.83, 8.338], [11.573, 7.549, 5.5], [3.857, 7.931, 6.862], [3.779, 2.526, 11.696], [8.764, 8.037, 4.84], [6.757, 9.075, 1.745], [2.903, 14.427, 3.22], [9.205, 10.523, 11.302], [11.76, 2.418, 1.929], [12.771, 0.266, 0.28], [4.549, 10.518, 5.36], [8.291, 5.763, 6.683], [4.809, 5.012, 0.462], [13.972, 13.127, 3.924], [3.237, 9.453, 13.834], [8.901, 7.145, 2.018], [0.721, 4.097, 10.846], [10.313, 0.649, 3.866], [10.155, 11.021, 3.526], [6.85, 12.587, 2.935], [0.293, 14.163, 1.489], [3.752, 12.076, 7.637], [6.322, 10.094, 10.788], [3.865, 2.182, 2.816], [11.558, 13.429, 2.406], [13.792, 10.486, 2.716], [11.309, 9.526, 0.192], [11.06, 14.226, 12.874], [8.743, 12.878, 5.114], [6.264, 5.788, 10.696], [7.798, 2.343, 9.74], [12.057, 10.398, 5.629], [8.656, 10.539, 14.254], [6.988, 4.953, 2.484], [5.167, 13.844, 4.914], [2.261, 13.798, 13.765], [0.332, 11.453, 0.367], [5.273, 3.549, 8.738], [2.404, 5.314, 12.957], [11.243, 3.766, 11.923], [10.327, 10.678, 8.006], [9.199, 13.281, 14.914], [3.694, 7.052, 11.052], [4.266, 13.257, 0.879], [9.251, 2.986, 0.554], [11.246, 2.949, 7.522]], "Sn": [[12.773, 10.398, 11.02], [0.6, 4.958, 1.122], [5.394, 7.701, 14.63], [7.689, 10.525, 6.712], [3.301, 12.873, 11.1], [7.755, 0.274, 2.123], [13.033, 4.231, 4.424], [14.685, 0.983, 8.097], [11.087, 14.019, 8.052], [0.839, 8.407, 3.205], [14.182, 13.448, 11.059], [5.166, 0.775, 7.604]], "Te": [[5.614, 11.72, 13.171], [13.995, 13.019, 8.18], [0.319, 2.605, 3.113], [3.123, 6.211, 2.685], [8.417, 0.948, 7.421], [9.558, 4.708, 9.623], [13.575, 6.541, 2.505], [13.579, 8.155, 9.22], [12.451, 0.824, 5.817], [9.9, 4.115, 4.998], [5.735, 0.868, 0.113], [1.471, 0.226, 10.398], [0.728, 10.938, 11.417], [14.838, 1.863, 13.035], [2.303, 5.834, 8.941], [9.246, 13.279, 10.685], [7.367, 7.706, 12.621], [6.451, 8.074, 8.283], [10.088, 5.342, 14.148], [6.161, 3.772, 12.845], [5.215, 0.278, 10.643], [1.807, 11.358, 4.965], [6.369, 12.334, 8.823], [0.688, 7.462, 5.914], [12.078, 1.202, 9.974], [2.614, 9.651, 8.844], [0.953, 7.581, 13.938], [2.283, 0.828, 6.389], [9.265, 1.656, 12.966], [11.64, 8.21, 12.686], [12.614, 11.792, 14.065], [13.655, 4.482, 7.354], [13.582, 5.724, 11.993], [6.221, 1.614, 4.343], [3.072, 10.477, 1.559], [5.71, 4.73, 6.192]]}}, "run_times": ["melt and quench on a learned NEP in LAMMPS, and an anneal on PET-MAD-S 1.6, 6 runs (100 atoms): 764 to 1,470 s each on 4 vCPUs (AMD EPYC, Intel Xeon).", "r²SCAN+rVV10 relaxation in VASP, 5 runs (100 atoms): 714 to 1,525 s each on 16 vCPUs (AMD EPYC, Intel Xeon).", "a step, with no result, 3 runs: 63 to 68 s each on 16 vCPUs (AMD EPYC, Intel Xeon).", "r²SCAN+rVV10 elastic constants in VASP, 5 runs (100 atoms): 915 to 2,004 s each on 16 vCPUs (AMD EPYC, Intel Xeon).", "HSE06 levels in VASP, 3 runs (100 atoms): 226 to 306 s each on 16 vCPUs (AMD EPYC, Intel Xeon).", "r²SCAN optical spectrum in VASP, 3 runs (100 atoms): 426 to 693 s each on 16 vCPUs (AMD EPYC, Intel Xeon)."]}